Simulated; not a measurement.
{"step": "Ni(acac)* → Ni(CH3C(O)CHC(CH2)O)* + H*", "abbreviations": {"acac": "acetylacetonate, C5H7O2"}, "face": "NiSi(010)", "about": "Part of a network of reactions for the thermal atomic layer deposition of NiSi on itself. The slab was cut from the crystal at rev-vdW-DF2's lattice (a = 5.156, b = 3.364, c = 5.600 Å), and is 6.7 Å thick, with its lowest 40% of atoms held and Ni and Si outermost. In rev-vdW-DF2 its surface energy is 16% above that of the lowest face that was tried, (111), at chemical potentials midway between those of the film's equilibria with its two neighbouring solids. In rev-vdW-DF2's tests of this slab with Cl, CO and an adatom, a finer k-mesh than the energies' moved an energy of adsorption by up to 0.01 eV (0.9%), a wider cell (where the site was the same) by 0.05 eV (3.9%), and more held layers by 0.03 eV (2.3%), where the percentages are of those energies' mean size. Large adsorbates in the wide cell also shift the top atoms sideways, by up to 0.5 Å, which those tests don't cover. ", "method": "Plane-wave PAW DFT in our DFT code. rev-vdW-DF2 made the structures and vibrations, from starts that learned potentials proposed, and r²SCAN+rVV10, optB88-vdW and RPBE are single points on those structures. optB88-vdW is close kin to rev-vdW-DF2, so their agreement shows little, and RPBE has no dispersion, so it binds large fragments too weakly. A star marks what is adsorbed. Each fragment is alone in its cell on a clean face, where a film that grows is crowded and rough. Energies are electronic, with no zero-point energy unless they say so. The slab is Ni40Si40, with its lowest 32 atoms held, in a cell of 1.16 nm² by 25 Å, with a dipole correction. Its k-mesh is 2×2 shifted for structures and 3×3 shifted for energies, which are extrapolated from a Gaussian smearing of 0.2 eV. Each energy had a search for lower electronic states. rev-vdW-DF2's also tested for a magnet, and the other methods have spin only where it found one. Wavenumbers are with the slab held still, so by the reduced mass the stretch of a bond to one of its atoms is too low, by up to about half where that atom is much the lighter. Reactants and products are each at their lowest found, and apart, from runs that aren't among those timed here. Atoms count as bonded within 1.22 times the sum of their covalent radii plus 0.1 Å, and hollows of different stacking aren't told apart.", "search": "The learned potential PET-MAD began 18 scans and 40 guesses with the bonds half made, and refined the lowest, which it also tried at 24 other places. Another learned potential climbed from 32 copies of the lowest tops. DFT tried 4 of the lowest paths, and a lower one may exist. Moves between sites and conformers are taken to be faster than the step. One calculator jumped between all these structures, which is the likely cause of any warning on its trajectory's energy.", "known_errors": ["Against 15 barriers of small molecules on Ru, Rh, Ir and NiAl, derived from measurements (three are those of functionals that match molecular beams, one of them RPBE), the mean absolute error was 0.41 eV (46% of the mean size) in rev-vdW-DF2, 0.50 (55%) in r²SCAN+rVV10, 0.35 (39%) in optB88-vdW and 0.16 (18%) in RPBE. On average rev-vdW-DF2 put the 7 from the gas 0.56 eV (77%) too low, the 5 splittings on the surface 0.29 eV (31%) too low and the 3 recombinations 0.28 eV (22%) too high. In rev-vdW-DF2, 29 differences between them of over 0.2 eV (0.87 on average) were 58% off, and 86% had the right sign. So rev-vdW-DF2 missed our pass mark (0.2 eV and 25%, with differences under 50% off and 85% right in sign). RPBE met it. Trends between faces are barely tested. No measured case had a halogen, a precursor or a large ligand, or was on Mo or a silicide.", "In all 26 whole reactions that were checked against tabulated enthalpies (of metal halides, carbonyls and RuO₄), all four methods put the way from the gaseous precursor to the film too far uphill, by a mean 1.6 to 1.9 eV a molecule (47% to 57% of the mean size). Their spread doesn't show this error, and how it's shared among the steps is unknown.", "A random 162 steps were searched again on PET-MAD alone, about three times as hard and from another seed. In rev-vdW-DF2 its top was over 0.1 eV lower (about 14% of a typical barrier) in 24, and that much higher in 11. Only 10 of the lower ones were converged saddles that lead to the products, and those were at most 0.5 eV lower.", "As a test of the program alone, VASP made r²SCAN+rVV10 single points on the same structures for 1099 steps of smaller fragments without spin. Its barriers differed from our DFT code's by a mean 0.004 eV (0.6% of their mean size), and by at most 0.03."], "outcome": "The top is a saddle that was converged on DFT's forces, with a negative curvature along its mode. DFT relaxations from its two sides gave the structures before and after it. Those could stop at 0.05 eV/Å, so either may be a shelf and no true minimum.", "top_above_the_reactants_eV": {"rev-vdW-DF2": 0.81, "r²SCAN+rVV10": 0.87, "optB88-vdW": 0.85, "RPBE": 0.73, "range": "0.14 eV, 17% of their mean size (0.06 eV without RPBE)"}, "reaction_energy_eV": {"rev-vdW-DF2": -0.44, "r²SCAN+rVV10": -0.68, "optB88-vdW": -0.44, "RPBE": -0.44, "range": "0.24 eV, 48% of their mean size (0.24 eV without RPBE)", "signs": "agree"}, "rates": {"about": "By transition-state theory, at kT/h over the highest in free energy of the top and the two sides, with no tunnelling, diffusion or count of equivalent paths. Where two fragments meet, a constant is per site, and is to be multiplied by both coverages. The adsorbate's atoms vibrate harmonically on a rigid slab, with imaginary modes and those under 50 cm⁻¹ raised to that, which understates the entropy of what is loosely bound.", "°C": [200, 300, 400], "forward": {"rev-vdW-DF2_zero_point_change_to_the_top_eV": -0.13, "rev-vdW-DF2_prefactor_over_the_top_at_300_°C_per_s": "3.7e+13", "log10_rate_constant_per_s": {"rev-vdW-DF2": [6.3, 7.7, 8.6], "r²SCAN+rVV10": [5.6, 7.1, 8.1], "optB88-vdW": [5.8, 7.2, 8.2], "RPBE": [7.2, 8.4, 9.2], "range": [1.6, 1.3, 1.1], "range_without_RPBE": [0.7, 0.6, 0.5]}}, "backward": {"rev-vdW-DF2_zero_point_change_to_the_top_eV": -0.03, "rev-vdW-DF2_prefactor_over_the_top_at_300_°C_per_s": "2.0e+13", "log10_rate_constant_per_s": {"rev-vdW-DF2": [0.3, 2.6, 4.2], "r²SCAN+rVV10": [-3.0, -0.1, 1.9], "optB88-vdW": [-0.2, 2.2, 3.9], "RPBE": [1.2, 3.4, 4.9], "range": [4.2, 3.5, 3.0], "range_without_RPBE": [3.3, 2.7, 2.3]}}}, "in_rev-vdW-DF2": {"apart": {"Ni(acac)*": "Ni to 4 Ni and 3 Si; C to 1 Si; O to 1 Si (×2); C to 1 Ni (×2)", "Ni(CH3C(O)CHC(CH2)O)*": "Ni to 3 Ni and 3 Si; C to 1 Si (×2); O to 1 Si; C to 1 Ni; O to 1 Ni", "H*": "H to 1 Si"}, "along_the_path": {"before": {"eV_against_the_top_on_the_structures_mesh": -0.43, "parting_C2–H4_Å": 1.1, "bonded": "Ni to 4 Ni and 3 Si; C to 1 Ni; O to 1 Si; C to 1 Si"}, "top": {"eV_against_the_top_on_the_structures_mesh": 0.0, "parting_C2–H4_Å": 1.54, "bonded": "Ni to 4 Ni and 3 Si; C to 1 Ni; H to 1 Ni; O to 1 Si; C to 1 Si"}, "after": {"eV_against_the_top_on_the_structures_mesh": -0.61, "parting_C2–H4_Å": 2.56, "bonded": "Ni to 4 Ni and 3 Si; C to 1 Ni; H to 2 Ni; O to 1 Si; C to 1 Si"}}, "at_the_top": {"bonds_to_the_slab_Å": {"Ni1–Si(s)": [2.19, 2.25, 2.39], "Ni1–Ni(s)": [2.44, 2.6, 2.62, 2.75], "C2–Ni(s)": [2.19], "H4–Ni(s)": [1.52], "O7–Si(s)": [1.77], "C8–Si(s)": [1.99]}, "own_bonds_Å": {"C2–C6": 1.43, "C6–O7": 1.34, "C6–C8": 1.5, "C8–C10": 1.5, "C10–C11": 1.5, "Ni1–O15": 1.98, "C10–O15": 1.25}, "bader_charge_e": -1.47, "bader_charges_e": {"Ni1": -0.11, "C2": -0.08, "C6": 0.56, "O7": -1.31, "C8": -0.51, "C10": 0.86, "C11": 0.01, "O15": -1.11}, "work_function_eV": {"clean": 5.01, "with_it": 4.04}, "d_band_centre_of_the_bonded_atoms_when_clean_eV": -1.97, "largest_move_of_a_slab_atom_Å": 0.36, "wavenumbers_cm-1": "904i 49 100 123 138 164 180 204 217 240 253 295 305 346 387 396 474 495 577 622 656 815 880 893 956 993 1029 1044 1066 1142 1227 1237 1330 1345 1405 1414 1416 1546 1819 2930 2975 2984 3009 3060 3096", "structure_Å": "Ni1 0.00 0.00 0.55; C2 3.00 -3.76 2.33; H3 3.88 -3.30 2.77; H4 3.81 -4.73 1.44; H5 2.59 -4.61 2.90; C6 2.03 -2.84 1.82; O7 2.39 -1.56 1.67; C8 0.56 -3.11 1.83; H9 0.37 -4.13 2.22; C10 -0.22 -2.10 2.61; C11 -1.04 -2.59 3.76; H12 -1.62 -1.77 4.21; H13 -0.40 -3.06 4.52; H14 -1.73 -3.38 3.40; O15 -0.28 -0.89 2.29; Si(s) -1.01 0.11 -1.61; Ni(s) 1.17 1.04 -1.53; Ni(s) 0.60 -1.54 -1.48; Si(s) 2.13 -0.63 0.19; Si(s) -0.23 2.13 0.09; Ni(s) -2.41 1.12 -0.14; Ni(s) -1.88 -1.42 -0.12; Ni(s) 3.26 -4.08 0.18; Si(s) -0.28 -3.08 0.02"}}, "run_times": ["a search for a fragment's poses with the learned potential PET-MAD (95 atoms): 1,265 s on 16 vCPUs (AMD EPYC).", "a search for a step's saddles with the learned potential PET-MAD (95 atoms): 1,172 s on 16 vCPUs (Intel Xeon).", "rev-vdW-DF2 search for a saddle and its ends in our DFT code, with the learned potential PET-MAD choosing the steps, 2 runs (95 atoms): 419 to 873 s each on 16 vCPUs (AMD EPYC).", "rev-vdW-DF2 relaxation of a slab in our DFT code (80 atoms): 40 s on 16 vCPUs (Intel Xeon).", "rev-vdW-DF2 single point on a slab in our DFT code, with a search for lower electronic states, 3 runs (80 to 95 atoms): 38 to 991 s each on 16 vCPUs (Intel Xeon).", "r²SCAN+rVV10 single point on a slab in our DFT code, with a search for lower electronic states, 2 runs (80 to 95 atoms): 383 to 477 s each on 16 vCPUs (Intel Xeon).", "optB88-vdW single point on a slab in our DFT code, with a search for lower electronic states, 2 runs (80 to 95 atoms): 35 to 147 s each on 16 vCPUs (AMD EPYC, Intel Xeon).", "RPBE single point on a slab in our DFT code, with a search for lower electronic states, 2 runs (80 to 95 atoms): 28 to 45 s each on 16 vCPUs (AMD EPYC).", "searches for saddles and their ends with a learned potential, and not DFT (95 atoms): 38 s on one shared H100.", "rev-vdW-DF2 force constants of an adsorbate by finite differences in our DFT code, 3 runs (95 atoms): 418 to 865 s each on 16 vCPUs (AMD EPYC, Intel Xeon)."]}